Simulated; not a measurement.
{"formula": "EuPd(IO3)4", "space_group": "P1", "property": "electric field gradients and quadrupole couplings", "method": {"name": "r²SCAN", "program": "dft", "known_error": "In our tests on 74 crystals, none a known magnet or with a U, 83 quadrupole couplings lay typically 10% from the measured ones, but small ones can be far off, and in four salts with nearly degenerate d orbitals Fe's Mössbauer splittings were mostly 1.6 to 3 times too large."}, "notes": ["The gradients are for atoms at rest. Vzz is the tensor's principal value of largest size. A coupling is the size of eQVzz/h, for the isotope's tabulated quadrupole moment Q (Stone, IAEA, INDC(NDS)-0833, 2021). A site's number counts its element's sites in the structure's order.", "Spin–orbit coupling is left out, which can move the gradients at and beside Eu and I. In our tests it moved some heavy elements' by next to nothing, and Bi's in Bi₂Se₃ by over half.", "We haven't compared a gradient at Eu with measurement, so the known error doesn't cover it.", "The gradients are those of the magnetic state, whose order, uneven filling of the orbitals or slight distortion can give a site a gradient or an asymmetry that the structure's symmetry forbids. Where it makes a site's atoms differ, the largest is given. An NQR line leaves out the hyperfine field of that order, which would split it.", "The remaining notes are on the crystal's structure and ground state.", "r²SCAN can make the volume of a compound of divalent Eu 5% too small.", "r²SCAN can choose the wrong magnetic order in a metal."], "caution": "The crystal's structure or ground state is in some doubt; see the notes after the results.", "structure": {"cell": {"a": 5.617, "b": 7.164, "c": 8.226, "alpha": 105.65, "beta": 96.84, "gamma": 111.57}, "sites": [["Eu", "1a", -0.0004, 0.0001, 0.0129], ["Pd", "1a", 0.2123, 0.0087, 0.459], ["I", "1a", 0.3075, 0.6377, 0.1708], ["I", "1a", 0.3112, 0.7127, 0.6977], ["I", "1a", 0.612, 0.3511, 0.8415], ["I", "1a", 0.6967, 0.3099, 0.3253], ["O", "1a", 0.0269, 0.3766, 0.0769], ["O", "1a", 0.0886, 0.7758, 0.2221], ["O", "1a", 0.0908, 0.8122, 0.6006], ["O", "1a", 0.1811, 0.7307, 0.8916], ["O", "1a", 0.3, 0.2539, 0.6808], ["O", "1a", 0.3365, 0.1999, 0.3128], ["O", "1a", 0.4197, 0.6369, 0.3848], ["O", "1a", 0.4575, 0.2804, 0.0129], ["O", "1a", 0.6137, 0.9588, 0.7848], ["O", "1a", 0.6459, 0.6257, 0.9064], ["O", "1a", 0.7174, 0.0597, 0.2209], ["O", "1a", 0.8199, 0.3512, 0.5508]], "relaxed_in": "r²SCAN", "starting_structure": "a guess, made by putting other elements into another crystal's structure, and relaxing or resizing it with learned potentials"}, "values": {"sites": {"Eu": {"Vzz_1e21_V_per_m2": 13.5, "asymmetry": 0.58, "isotope": "151Eu", "quadrupole_coupling_size_MHz": 296, "highest_NQR_line_MHz": 83.9}, "Pd": {"Vzz_1e21_V_per_m2": null}, "I1": {"Vzz_1e21_V_per_m2": -51.3, "asymmetry": 0.06, "Vzz_axis": "at 59° to its shortest bond (to O)", "isotope": "127I", "quadrupole_coupling_size_MHz": 854, "highest_NQR_line_MHz": 256}, "I2": {"Vzz_1e21_V_per_m2": -54.5, "asymmetry": 0.07, "Vzz_axis": "at 60° to its shortest bond (to O)", "isotope": "127I", "quadrupole_coupling_size_MHz": 906, "highest_NQR_line_MHz": 272}, "I3": {"Vzz_1e21_V_per_m2": -51.6, "asymmetry": 0.08, "Vzz_axis": "at 62° to its shortest bond (to O)", "isotope": "127I", "quadrupole_coupling_size_MHz": 858, "highest_NQR_line_MHz": 257}, "I4": {"Vzz_1e21_V_per_m2": -50.9, "asymmetry": 0.09, "Vzz_axis": "at 61° to its shortest bond (to O)", "isotope": "127I", "quadrupole_coupling_size_MHz": 846, "highest_NQR_line_MHz": 254}, "O1": {"Vzz_1e21_V_per_m2": 14.0, "asymmetry": 0.18, "isotope": "17O", "quadrupole_coupling_size_MHz": 8.65, "highest_NQR_line_MHz": 2.58}, "O2": {"Vzz_1e21_V_per_m2": 14.0, "asymmetry": 0.65, "isotope": "17O", "quadrupole_coupling_size_MHz": 8.66, "highest_NQR_line_MHz": 2.43}, "O3": {"Vzz_1e21_V_per_m2": 14.8, "asymmetry": 0.55, "isotope": "17O", "quadrupole_coupling_size_MHz": 9.17, "highest_NQR_line_MHz": 2.61}, "O4": {"Vzz_1e21_V_per_m2": 13.9, "asymmetry": 0.12, "isotope": "17O", "quadrupole_coupling_size_MHz": 8.58, "highest_NQR_line_MHz": 2.57}, "O5": {"Vzz_1e21_V_per_m2": 13.7, "asymmetry": 0.68, "isotope": "17O", "quadrupole_coupling_size_MHz": 8.5, "highest_NQR_line_MHz": 2.37}, "O6": {"Vzz_1e21_V_per_m2": 14.4, "asymmetry": 0.58, "isotope": "17O", "quadrupole_coupling_size_MHz": 8.91, "highest_NQR_line_MHz": 2.53}, "O7": {"Vzz_1e21_V_per_m2": 13.7, "asymmetry": 0.21, "isotope": "17O", "quadrupole_coupling_size_MHz": 8.46, "highest_NQR_line_MHz": 2.52}, "O8": {"Vzz_1e21_V_per_m2": 14.1, "asymmetry": 0.17, "isotope": "17O", "quadrupole_coupling_size_MHz": 8.74, "highest_NQR_line_MHz": 2.61}, "O9": {"Vzz_1e21_V_per_m2": 14.3, "asymmetry": 0.2, "isotope": "17O", "quadrupole_coupling_size_MHz": 8.86, "highest_NQR_line_MHz": 2.64}, "O10": {"Vzz_1e21_V_per_m2": 14.0, "asymmetry": 0.17, "isotope": "17O", "quadrupole_coupling_size_MHz": 8.7, "highest_NQR_line_MHz": 2.59}, "O11": {"Vzz_1e21_V_per_m2": 14.8, "asymmetry": 0.17, "isotope": "17O", "quadrupole_coupling_size_MHz": 9.19, "highest_NQR_line_MHz": 2.74}, "O12": {"Vzz_1e21_V_per_m2": 13.7, "asymmetry": 0.31, "isotope": "17O", "quadrupole_coupling_size_MHz": 8.46, "highest_NQR_line_MHz": 2.49}}}, "ground_state": {"method": "r²SCAN", "program": "dft", "energy_above_hull_meV_per_atom": 45, "magnetic_order": "ferromagnetic", "kind_of_order_is_decided_in_this_method": false}, "notes_on_the_results": {"notes": ["In 10²¹ V/m², Vzz comes out as −12.5 (asymmetry 0.22) at Pd. That isn't given as a value, since it's what is left of large parts that cancel, on which our codes have disagreed.", "By Löwdin's projections, I1's p orbital along the axis of Vzz holds 1.15 electrons, and the two across it 0.85 each on average; I2's p orbital along the axis of Vzz holds 1.16 electrons, and the two across it 0.84 each on average; I3's p orbital along the axis of Vzz holds 1.13 electrons, and the two across it 0.85 each on average. These counts move charge from anions to cations, so they compare only between sites with like neighbours, and to about 0.03 electron. In our tests such counts followed large changes of a gradient, but not always those of about 10%.", "At Eu, O1, O2, O3, O4, O5, O6, O7, O8, O9, O10, O11 and O12, a coarser mesh of k-points may change the gradient by up to a quarter, or by 0.04 × 10²¹ V/m² where it is small.", "The remaining notes are on the crystal's structure and ground state.", "The magnetic order is undecided, since the lowest states are too close to rank with confidence.", "r²SCAN puts europium's filled 4f states too high, which often closes a gap, and then makes its magnetic order unreliable. In that functional the crystal's electrons nearly fill whole bands, so the real one may well be a semiconductor.", "The ground state leaves out spin–orbit coupling, which would change its few states at the Fermi level."]}, "run_times": {"this_property": ["r²SCAN single point with electric field gradients, 2 runs (18 atoms, spin-polarised): 11 min (336 k-points) and 27 min (756 k-points) on 16 vCPUs (Intel Xeon).", "r²SCAN single point (18 atoms, 378 k-points, spin-polarised): 13 min on 16 vCPUs (Intel Xeon).", "Together these used 14 vCPU-hours."]}}